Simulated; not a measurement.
{"formula": "LiGeBO4", "space_group": "I-4", "property": "large polarons", "method": {"name": "r²SCAN, by Fröhlich's model and Feynman's solution of it, from the band masses, the Born charges and the vibrations at Γ", "program": "dft", "known_error": "In our tests on six simple semiconductors and halides, the electrons' coupling lay within 20% of the value that follows from measurements in five (listed by Devreese, arXiv:cond-mat/0004497) and was half of it in CuCl (whose measured phonon we took from memory), and holes, edges of d or f bands and compounds of Pb, Bi or Po weren't tested."}, "notes": ["Masses are in electron masses, at the polar phonons' energy from each band edge, and α is the Fröhlich coupling. The model leaves out short-range forces, which can trap a carrier whatever its α.", "Here k is in the reciprocal vectors of the cell that is given.", "The remaining notes are on the crystal's structure and ground state.", "The gap in r²SCAN is typically 20 to 30% too narrow, by our tests."], "structure": {"cell": {"a": 4.496, "c": 6.909}, "sites": [["Li", "2a", 0, 0, 0], ["Ge", "2b", 0, 0, 0.5], ["B", "2c", 0, 0.5, 0.25], ["O", "8g", 0.1706, 0.287, 0.3679]], "relaxed_in": "r²SCAN", "starting_structure": "a measured one from the Crystallography Open Database"}, "values": {"electron_frohlich_coupling": 1.77, "electron_polaron_binding_meV": 174, "electron_polaron_mass_m_e": 0.83, "hole_frohlich_coupling": null, "hole_polaron_binding_meV": null, "hole_polaron_mass_m_e": null, "mean_longitudinal_polar_phonon_meV": 96}, "ground_state": {"method": "r²SCAN", "program": "dft", "energy_above_hull_meV_per_atom": 0, "magnetic_order": "none"}, "notes_on_the_results": {"notes": ["ε∞ is 2.87 and ε₀ is 6.29, and 1/ε∞ − 1/ε₀, as a mean over directions, is 0.189. The longitudinal polar modes that screen most lie between 54 and 136 meV.", "Electrons, at Γ: the conductivity mass is 0.59, and α uses ⟨√m⟩² = 0.59. Summed over the polar modes, α is 1.77, and with a mean phonon of 96 meV the length √(ħ/2mω) is 8.2 Å. The polaron is bound by 174 meV, and its mass is 0.83.", "Holes, at a point near k = (0.63, 0.07, 0): the conductivity mass is 4.7, and α uses ⟨√m⟩² = 5.1. Summed over the polar modes, α is 5.21, and with a mean phonon of 96 meV the length √(ħ/2mω) is 2.8 Å. The polaron is bound by 540 meV, and its mass is 25. The polaron's binding and mass are unsure, and α is rough, since the length is too short for a model that treats the crystal as a continuum. None of these numbers for the holes counts as a value, since in r²SCAN another valley at the zone-boundary point k = (0.5, 0, 0.5), or a flat stretch of the band, lies within 0.05 eV of their edge, and the model leaves that out."]}, "run_times": {"this_property": ["r²SCAN DFPT Γ-point phonons, permittivity and Born charges with their ground state (7 atoms, 5×5×5 k-mesh, further k-points of its own for the field's response): 13 s on 4 vCPUs (AMD EPYC 9R45).", "r²SCAN single point with band energies, 6 runs (7 atoms, 5×5×5 k-mesh): from 5 s (bands at 1 k-point) to 13 s (bands at 197 k-points) on 4 vCPUs (AMD EPYC), summing to 40 s.", "Together these used 3.5 vCPU-minutes."]}}